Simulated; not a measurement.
{"material": "amorphous Al₆₂Si₂₁B₁₇ oxynitride with 47% N", "family": "silicate glasses and oxynitrides", "design": {"base": "Al", "second": "Si", "second_percent": 21, "third": "B", "third_percent": 17, "fourth": null, "fourth_percent": 0, "nitrogen": 47}, "nominal_atomic_percent": {"Al": 26.96, "B": 7.39, "N": 26.56, "O": 29.95, "Si": 9.13}, "method": "One cell of this glass, which learned potentials quenched from the melt and DFT then relaxed. One cell's values scatter about the glass's. Springs kept the hot anions from pairing. So fast a quench leaves more disorder than a real glass has, and the composition may really crystallise or unmix. VASP then calculated the cells in r²SCAN+rVV10 at one k-point, without spin. A learned potential proposes how the ions follow a strain or a field, and directions in which it slides are pinned. That can leave one cell's modulus a fifth too high. The moduli are Voigt's averages, an upper bound. Neighbours are counted within 1.32 times the cation's usual distance to its three nearest anions, and their means are over the cations. The mean bond length averages each kind of bond's median. The formation energy is from the elements' crystals and molecules, with no correction. The electrons' responses are plain r²SCAN's. The spectrum is of independent electrons on a finer mesh, with the empty bands raised by HSE06's shift. Tauc's line is fitted where α is 30,000 to 200,000 per cm, and no gap is given where it ends well below the cells' lowest transitions. The index is at 633 nm, from ε∞ in a finite field, with that spectrum's dispersion.", "check_against_measurements": {"summary": "Against measurements on dense films and bulk glasses of oxides and oxynitrides, this method's mean error, and its root-mean-square error in a change, were: density 1% low and 5% (45 cases); Young's modulus 18% low and 21% (29 cases); index 1% high and 3% (34 cases); dielectric constant κ 3% low and 37% (76 cases); Tauc gap 13% low and 23% (31 cases, and 1 with no value). Over amorphous materials of all sorts, they were 1% high and 2% for 50 bond lengths, and 1% high and 13% for 53 coordination numbers. No formation energy or thermal conductivity was compared.", "properties": {"density": {"bar": "met", "least_change_taken_as_resolved": "12%"}, "Young's modulus": {"bar": "missed, with an error in a change of 21% (23% among films), against a bar of 11% and 64% for predicting no change", "least_change_taken_as_resolved": "26%"}, "refractive index": {"bar": "missed, with an error in a change of 4.1% among films, against a bar of 3.5% and 19% for predicting no change", "least_change_taken_as_resolved": "7%"}, "dielectric constant κ": {"bar": "missed, with an error in a change of 37% (45% among films), against a bar of 15% and 90% for predicting no change", "least_change_taken_as_resolved": "45%"}, "Tauc gap": {"bar": "missed, with an error in a change of 23%, against a bar of 9% and 39% for predicting no change", "least_change_taken_as_resolved": "26%"}, "mean bond length": {"bar": "missed, with an error in a change of 2.7% among films, against a bar of 2% and 22% for predicting no change", "least_change_taken_as_resolved": "4%"}, "mean coordination number": {"bar": "missed, with an error in a change of 13% (15% among films), against a bar of 10% and 69% for predicting no change", "least_change_taken_as_resolved": "17%"}}}, "atoms_in_the_cell": {"Al": 27, "B": 7, "N": 26, "O": 30, "Si": 9}, "density_g_per_cm3": 2.871, "youngs_modulus_gpa": 170.158, "mean_coordination": 4.07, "mean_bond_length_angstrom": 1.77, "formation_energy_ev_per_atom": -2.144, "bulk_modulus_gpa": 126.516, "shear_modulus_gpa": 66.685, "failures": [], "structure_from_the_learned_potential": {"cubic_cell_side_angstrom": 10.332, "positions_angstrom": {"Al": [[9.681, 5.556, 5.585], [2.326, 4.62, 3.342], [5.073, 9.759, 9.535], [8.967, 8.048, 3.012], [5.417, 1.653, 1.372], [5.814, 7.536, 1.906], [9.401, 3.831, 2.6], [8.653, 3.326, 9.853], [0.538, 8.279, 5.48], [7.34, 10.166, 3.316], [9.883, 0.847, 1.451], [4.03, 3.524, 6.182], [6.413, 9.773, 6.622], [7.104, 8.092, 9.657], [4.644, 6.094, 4.465], [1.008, 4.423, 0.381], [4.883, 8.853, 4.449], [2.757, 5.987, 9.195], [9.748, 0.607, 4.156], [5.31, 2.718, 9.272], [6.818, 3.636, 7.517], [8.0, 0.839, 8.894], [5.07, 7.424, 7.374], [3.318, 1.654, 4.279], [1.598, 1.14, 6.398], [3.084, 8.996, 7.787], [10.23, 7.366, 0.065]], "B": [[0.615, 6.179, 2.282], [8.627, 9.782, 6.427], [8.406, 7.431, 5.938], [2.489, 9.516, 5.1], [7.82, 1.699, 5.825], [0.918, 2.113, 3.622], [5.049, 3.702, 3.44]], "N": [[0.628, 4.743, 2.237], [10.017, 2.136, 2.856], [7.397, 3.043, 5.919], [1.904, 8.551, 4.26], [9.194, 9.887, 2.758], [4.954, 9.283, 7.681], [1.064, 1.167, 4.662], [8.657, 7.185, 9.491], [10.308, 3.852, 9.335], [5.484, 3.493, 0.655], [8.367, 6.199, 6.666], [6.445, 3.613, 3.104], [10.029, 7.132, 1.876], [2.008, 9.618, 6.482], [8.304, 3.953, 1.16], [3.17, 5.14, 5.329], [4.132, 4.632, 2.78], [2.664, 3.474, 0.611], [7.925, 0.691, 6.941], [1.456, 0.829, 1.038], [5.009, 3.601, 7.719], [2.146, 2.76, 3.246], [3.243, 7.022, 7.73], [9.321, 7.378, 4.771], [4.388, 7.605, 3.16], [7.844, 8.624, 6.52]], "O": [[2.097, 4.749, 7.859], [4.969, 7.502, 5.621], [6.396, 6.897, 8.399], [0.624, 8.939, 10.054], [8.741, 4.604, 4.165], [8.103, 1.16, 4.583], [3.11, 9.573, 9.501], [6.543, 0.645, 2.059], [3.089, 2.043, 6.068], [9.833, 9.822, 5.794], [0.936, 2.055, 7.679], [3.898, 1.457, 2.226], [3.646, 10.178, 4.598], [6.178, 9.925, 4.821], [2.591, 8.71, 1.509], [6.397, 5.942, 1.555], [1.267, 6.155, 10.099], [7.147, 2.406, 8.905], [9.031, 1.368, 10.232], [7.125, 8.301, 2.858], [6.109, 5.25, 5.03], [1.97, 6.437, 2.811], [4.657, 2.918, 4.524], [5.619, 8.37, 0.327], [3.951, 5.732, 0.077], [4.978, 1.132, 10.013], [0.962, 6.639, 6.214], [7.755, 4.642, 8.652], [0.056, 4.165, 6.414], [7.024, 9.798, 9.262]], "Si": [[2.693, 7.923, 2.894], [7.977, 6.215, 8.294], [4.046, 4.423, 1.014], [0.656, 3.634, 7.824], [1.91, 9.66, 0.363], [6.763, 4.368, 1.556], [2.46, 2.085, 1.623], [2.367, 5.922, 6.627], [7.196, 4.113, 4.588]]}}, "structure_relaxed_by_dft": {"cubic_cell_side_angstrom": 10.322, "positions_angstrom": {"Al": [[9.673, 5.544, 5.583], [2.323, 4.614, 3.342], [5.07, 9.759, 9.527], [8.955, 8.035, 3.008], [5.412, 1.657, 1.359], [5.802, 7.529, 1.906], [9.394, 3.814, 2.598], [8.638, 3.322, 9.835], [0.531, 8.264, 5.471], [7.336, 10.171, 3.308], [9.868, 0.846, 1.448], [4.027, 3.514, 6.177], [6.402, 9.768, 6.613], [7.092, 8.085, 9.662], [4.641, 6.088, 4.456], [1.006, 4.418, 0.382], [4.885, 8.847, 4.437], [2.761, 5.987, 9.198], [9.745, 0.593, 4.15], [5.295, 2.73, 9.256], [6.815, 3.652, 7.507], [7.985, 0.835, 8.887], [5.065, 7.421, 7.366], [3.33, 1.649, 4.273], [1.601, 1.134, 6.404], [3.076, 8.992, 7.784], [10.222, 7.362, 0.068]], "B": [[0.615, 6.165, 2.282], [8.617, 9.756, 6.423], [8.385, 7.41, 5.934], [2.474, 9.511, 5.084], [7.823, 1.698, 5.821], [0.926, 2.103, 3.628], [5.051, 3.702, 3.439]], "N": [[0.632, 4.73, 2.244], [10.017, 2.125, 2.857], [7.401, 3.041, 5.916], [1.886, 8.55, 4.241], [9.186, 9.873, 2.744], [4.942, 9.281, 7.673], [1.059, 1.161, 4.672], [8.65, 7.186, 9.485], [10.293, 3.862, 9.325], [5.482, 3.493, 0.655], [8.355, 6.179, 6.668], [6.442, 3.611, 3.097], [10.029, 7.124, 1.879], [2.003, 9.596, 6.468], [8.305, 3.944, 1.158], [3.167, 5.135, 5.326], [4.134, 4.636, 2.781], [2.663, 3.477, 0.612], [7.926, 0.687, 6.941], [1.451, 0.832, 1.036], [5.009, 3.612, 7.705], [2.156, 2.749, 3.251], [3.238, 7.021, 7.726], [9.306, 7.35, 4.765], [4.376, 7.598, 3.153], [7.823, 8.608, 6.514]], "O": [[2.095, 4.747, 7.863], [4.968, 7.497, 5.612], [6.387, 6.896, 8.398], [0.614, 8.937, 10.024], [8.739, 4.594, 4.154], [8.106, 1.16, 4.575], [3.103, 9.574, 9.494], [6.545, 0.652, 2.041], [3.093, 2.032, 6.067], [9.82, 9.795, 5.777], [0.94, 2.049, 7.685], [3.898, 1.448, 2.216], [3.64, 10.17, 4.574], [6.178, 9.925, 4.811], [2.573, 8.697, 1.497], [6.401, 5.944, 1.549], [1.269, 6.151, 10.1], [7.134, 2.403, 8.892], [9.02, 1.36, 10.222], [7.111, 8.296, 2.861], [6.11, 5.25, 5.02], [1.975, 6.426, 2.818], [4.654, 2.914, 4.522], [5.601, 8.369, 0.337], [3.958, 5.743, 0.089], [4.962, 1.143, 9.99], [0.955, 6.633, 6.22], [7.742, 4.638, 8.667], [0.08, 4.152, 6.396], [7.01, 9.789, 9.263]], "Si": [[2.684, 7.919, 2.887], [7.968, 6.21, 8.297], [4.05, 4.43, 1.023], [0.665, 3.634, 7.825], [1.899, 9.658, 0.356], [6.769, 4.37, 1.552], [2.461, 2.083, 1.619], [2.365, 5.92, 6.627], [7.195, 4.104, 4.578]]}}, "run_times": ["melt and quench on the learned potential PET-MAD-S 1.6, 6 runs (99 to 101 atoms): 6,275 to 7,708 s each on 4 vCPUs (AMD EPYC).", "r²SCAN+rVV10 relaxation in VASP, 6 runs (99 to 101 atoms): 158 to 467 s each on 16 vCPUs (AMD EPYC, Intel Xeon).", "r²SCAN response to a field in VASP, 4 runs (99 to 101 atoms): 450 to 687 s each on 16 vCPUs (AMD EPYC, Intel Xeon).", "r²SCAN+rVV10 force constants in VASP, 4 runs (99 to 101 atoms): 313 to 655 s each on 16 vCPUs (AMD EPYC).", "r²SCAN+rVV10 elastic constants in VASP, 6 runs (99 to 101 atoms): 423 to 711 s each on 16 vCPUs (AMD EPYC, Intel Xeon).", "HSE06 levels in VASP, 4 runs (99 to 101 atoms): 61 to 104 s each on 16 vCPUs (AMD EPYC, Intel Xeon).", "r²SCAN optical spectrum in VASP, 4 runs (99 to 101 atoms): 278 to 515 s each on 16 vCPUs (AMD EPYC, Intel Xeon)."]}